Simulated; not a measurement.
{"material": "amorphous SiO₂/largely crystalline HfO₂ with an oxide layer of 75% Po and 25% Lu", "family": "dipole layers between amorphous silica and largely crystalline hafnia", "design": {"dopant": "Lu", "codopant": "Po", "share": 75}, "added_cations_1e14_per_cm2": {"Lu": 1.81, "Po": 5.44}, "method": "Learned potentials made this structure. NEP89 quenched the two films, and PET-MAD relaxed them, and then, with every mass set to 25 u, melted the middle of the stack at 5000 K, held it at 3200 K for 4.5 ps, cooled it to 1400 K in 9 ps and then to 100 K, and relaxed it. r²SCAN at 500 eV (PAW, Γ point, dipole correction) then relaxed it for up to 12 steps, towards 0.12 eV/Å. Atoms tagged 0 stayed where the potentials put them, and those tagged 2 moved as one body. The undoped stacks' and crystalline oxides' values were calculated beforehand in the DFT code, with the same PAW files. A threshold shift is the vacuum step of a blank, which is the same stack with a layer of HfO₂, less this stack's.", "check_against_measurements": "This method missed its check: for six elements, differences between mean shifts were 0.32 V off, where 0.25 was allowed and predicting no change gives 0.44. That supports a large change's direction, and not its size. The other quantities are unchecked. No measured shift was compared for Lu. No measured shift was compared for Po.", "limits": "There is no silicon channel, gate metal or fixed charge, and the layer was put at the interface by hand. The potentials have no explicit long-range electrostatics. PET-MAD's energies favour large dipoles more than r²SCAN's do, so it probably exaggerates differences between layers. The slab's free faces can set its gap. The melt's height is fixed by an assumed volume for each oxide, which the added thickness mostly repeats.", "note": "This is one small glass. Its step scatters from glass to glass by 0.6 to 1.2 V, depending on the layer, so only the mean of many is a prediction. A state's shares are as the DFT code divides it among the atoms, and another division would give other shares.", "zero_of_the_shifts": "The blank only adds HfO₂ to HfO₂, which should shift nothing, yet its vacuum step lies 0.26 ± 0.05 V from that of the stack with no layer, for an unknown cause. So the zero of these shifts is unsure by about that much, and those from the blank were mostly more negative than the measured ones.", "threshold_shift_of_all_cells_V": {"mean": -0.796, "standard_error": 0.071, "cells": 125, "mean_from_the_stack_with_no_layer": -0.527}, "r2SCAN": {"vacuum_step_hafnia_less_silica_eV": -1.214, "slab_gap_eV": 3.409, "highest_filled_state_shares": {"O": 0.83, "Si": 0.0, "Hf": 0.01, "Po": 0.08, "Lu": 0.07}, "lowest_empty_state_shares": {"O": 0.5, "Si": 0.01, "Hf": 0.06, "Po": 0.41, "Lu": 0.02}, "threshold_shift_V": 0.187, "largest_force_left_eV_per_angstrom": 0.105, "dopants": {"Lu": {"effective_coordination_number": 5.73, "oxygen_bond_angstrom": 2.208, "share_of_its_oxygens_on_Si": 0.25, "share_of_its_oxygens_on_Hf": 0.67}, "Po": {"effective_coordination_number": 3.72, "oxygen_bond_angstrom": 2.098, "share_of_its_oxygens_on_Si": 0.43, "share_of_its_oxygens_on_Hf": 0.43}}, "Si_O_Si_bridges": 42, "oxygens_on_one_Si": 12, "O_O_bonds": 0}, "structure_from_the_learned_potentials": {"cell_angstrom": [10.5, 10.5, 30.0], "elements": "O Si O Si O O O O O O Si O Si O O O O Si O Si O O O Si O O Si O O O O Si Si Si O O Si O Si O O O O O O O Si Si Si O Si O Si Si O Si O O O O Si O Si Si O O O O O O Si O O Hf O O O O O O O Hf O O Hf O O Hf Hf Hf Hf O O O O O Hf O O O O O Hf O Hf Hf Hf O Hf O Hf Hf O O O Hf O Hf Hf O O O O Hf O O O O O O Hf O O Hf O O Hf O O Hf Hf O O O O Po Po O Lu O Lu O O Po O O O O O O O O O Po Po Po O", "tags": "10001100010110110101101110011001111100011100111000100111100001000000010011211212221112221112221121211221212112211211211221221222211222112112221111111111111111111111111", "positions_angstrom": [[9.454, 5.891, 15.88], [8.499, 0.38, 6.704], [6.005, 5.307, 8.296], [9.253, 5.872, 7.239], [8.917, 0.341, 11.506], [6.61, 3.581, 10.463], [2.183, 1.842, 8.484], [8.112, 10.235, 8.147], [0.698, 2.908, 6.564], [6.159, 8.969, 9.487], [9.8, 2.844, 7.411], [7.706, 7.376, 10.732], [1.029, 1.784, 9.608], [5.594, 0.103, 7.677], [1.78, 2.862, 10.649], [0.449, 10.023, 12.876], [1.512, 9.627, 8.153], [6.416, 8.296, 10.931], [10.091, 1.973, 8.748], [9.188, 7.226, 10.141], [4.153, 4.173, 9.742], [7.318, 10.379, 5.692], [6.763, 0.905, 10.076], [3.298, 3.472, 10.947], [6.69, 9.532, 11.969], [7.854, 5.862, 6.406], [1.434, 7.113, 6.389], [10.043, 8.584, 10.573], [2.796, 8.456, 10.106], [1.994, 0.681, 6.124], [9.397, 4.352, 7.777], [9.833, 5.72, 12.626], [10.312, 9.997, 11.379], [9.465, 7.374, 14.982], [9.186, 7.027, 13.435], [5.248, 7.299, 11.401], [5.011, 2.874, 6.489], [5.503, 6.865, 6.188], [4.252, 7.87, 6.196], [8.042, 3.299, 17.359], [1.559, 3.69, 14.346], [0.779, 0.466, 10.481], [9.069, 6.907, 8.502], [4.816, 9.271, 5.48], [9.755, 5.971, 11.003], [3.018, 4.526, 12.149], [5.94, 2.928, 11.828], [2.5, 8.381, 8.545], [2.096, 2.129, 6.88], [8.59, 2.023, 6.681], [2.189, 4.938, 13.511], [5.71, 4.23, 5.908], [5.738, 3.947, 9.172], [5.533, 4.054, 14.479], [4.653, 3.72, 17.262], [7.319, 0.465, 11.556], [9.795, 1.957, 14.862], [1.685, 7.072, 8.009], [0.053, 6.23, 6.271], [9.991, 10.393, 6.398], [1.025, 9.971, 6.623], [4.41, 2.403, 11.525], [6.66, 10.376, 8.859], [6.28, 5.552, 6.695], [3.852, 8.416, 7.663], [5.303, 1.534, 5.607], [3.381, 3.003, 6.455], [5.571, 2.79, 8.033], [1.128, 8.597, 5.794], [8.554, 8.518, 15.618], [5.718, 0.02, 6.054], [2.946, 6.941, 5.704], [3.482, 9.085, 12.962], [4.534, 8.685, 18.376], [6.458, 9.161, 22.7], [3.244, 10.128, 18.853], [1.46, 4.001, 17.044], [6.456, 3.915, 22.701], [8.163, 7.56, 19.99], [8.209, 3.588, 24.512], [8.208, 8.84, 24.513], [4.706, 5.029, 22.995], [2.738, 7.626, 18.54], [1.383, 9.808, 16.79], [9.738, 1.015, 20.352], [9.957, 9.163, 22.696], [1.215, 1.146, 24.46], [8.207, 10.278, 22.986], [1.555, 3.731, 19.075], [3.007, 1.063, 20.192], [8.482, 3.857, 19.184], [9.96, 1.188, 22.505], [4.709, 1.146, 24.459], [2.954, 3.916, 22.702], [5.642, 2.085, 19.029], [9.697, 10.352, 18.688], [4.708, 10.276, 22.987], [4.678, 0.182, 20.941], [1.205, 3.586, 24.52], [1.14, 7.78, 20.563], [2.337, 2.007, 18.281], [6.457, 6.439, 22.51], [2.957, 7.692, 24.091], [8.404, 5.183, 20.877], [2.956, 2.44, 24.087], [4.736, 3.958, 19.27], [9.958, 2.442, 24.088], [10.343, 2.79, 19.653], [6.18, 2.053, 16.95], [1.203, 8.84, 24.514], [1.207, 5.027, 22.994], [9.981, 6.647, 20.29], [6.265, 9.774, 18.879], [2.96, 1.193, 22.499], [8.197, 10.304, 20.933], [2.884, 6.591, 20.338], [4.703, 3.586, 24.515], [6.529, 6.502, 20.391], [2.99, 2.548, 16.264], [9.96, 3.912, 22.7], [8.2, 1.15, 24.457], [3.087, 5.165, 18.875], [1.213, 6.399, 24.463], [1.206, 10.279, 22.986], [4.486, 1.235, 16.411], [2.962, 6.442, 22.507], [2.956, 9.167, 22.705], [9.957, 6.438, 22.51], [8.209, 6.398, 24.465], [1.262, 5.196, 20.796], [6.493, 0.726, 20.309], [6.455, 1.189, 22.501], [4.708, 8.836, 24.513], [6.458, 7.69, 24.092], [1.179, 0.243, 20.668], [7.986, 2.189, 20.176], [9.958, 7.695, 24.089], [4.826, 7.676, 20.123], [4.711, 5.278, 20.91], [6.455, 2.441, 24.085], [8.209, 5.028, 22.992], [4.707, 6.396, 24.469], [5.791, 5.578, 15.07], [10.16, 5.167, 18.7], [0.938, 5.792, 12.897], [2.122, 9.28, 15.067], [0.712, 1.821, 13.517], [9.194, 4.401, 13.26], [8.742, 3.71, 15.246], [3.765, 8.335, 16.09], [1.227, 9.238, 18.81], [7.486, 0.506, 16.87], [0.574, 7.641, 15.267], [0.698, 6.192, 17.063], [10.26, 7.639, 18.27], [5.605, 7.174, 17.469], [3.041, 6.111, 14.258], [4.047, 3.546, 14.776], [2.104, 1.146, 14.865], [6.651, 3.072, 15.17], [6.598, 4.882, 19.161], [5.9, 4.117, 12.907], [3.231, 3.028, 20.31], [3.28, 7.495, 11.896], [4.235, 6.213, 16.248], [8.162, 9.277, 17.649], [6.84, 1.724, 12.443]]}, "structure_after_r2SCAN": {"cell_angstrom": [10.5, 10.5, 30.0], "elements": "O Si O Si O O O O O O Si O Si O O O O Si O Si O O O Si O O Si O O O O Si Si Si O O Si O Si O O O O O O O Si Si Si O Si O Si Si O Si O O O O Si O Si Si O O O O O O Si O O Hf O O O O O O O Hf O O Hf O O Hf Hf Hf Hf O O O O O Hf O O O O O Hf O Hf Hf Hf O Hf O Hf Hf O O O Hf O Hf Hf O O O O Hf O O O O O O Hf O O Hf O O Hf O O Hf Hf O O O O Po Po O Lu O Lu O O Po O O O O O O O O O Po Po Po O", "tags": "10001100010110110101101110011001111100011100111000100111100001000000010011211212221112221112221121211221212112211211211221221222211222112112221111111111111111111111111", "positions_angstrom": [[9.512, 5.786, 15.728], [8.499, 0.38, 6.704], [6.005, 5.307, 8.296], [9.253, 5.872, 7.239], [8.917, 0.272, 11.501], [6.642, 3.552, 10.426], [2.183, 1.842, 8.484], [8.112, 10.235, 8.147], [0.698, 2.908, 6.564], [6.178, 8.957, 9.48], [9.8, 2.844, 7.411], [7.751, 7.396, 10.753], [1.027, 1.771, 9.604], [5.594, 0.103, 7.677], [1.794, 2.832, 10.656], [0.458, 9.961, 12.859], [1.512, 9.627, 8.153], [6.43, 8.276, 10.921], [10.091, 1.973, 8.748], [9.209, 7.205, 10.122], [4.161, 4.173, 9.743], [7.318, 10.379, 5.692], [6.765, 0.892, 10.083], [3.32, 3.431, 10.931], [6.659, 9.512, 11.971], [7.854, 5.862, 6.406], [1.434, 7.113, 6.389], [10.103, 8.535, 10.55], [2.791, 8.433, 10.108], [1.994, 0.681, 6.124], [9.397, 4.352, 7.777], [9.86, 5.617, 12.515], [10.323, 9.946, 11.363], [9.53, 7.284, 14.854], [9.203, 6.913, 13.322], [5.27, 7.256, 11.363], [5.011, 2.874, 6.489], [5.503, 6.865, 6.188], [4.252, 7.87, 6.196], [8.098, 3.179, 17.209], [1.514, 3.588, 14.222], [0.772, 0.46, 10.487], [9.069, 6.907, 8.502], [4.816, 9.271, 5.48], [9.769, 5.9, 10.904], [3.069, 4.487, 12.131], [5.966, 2.886, 11.775], [2.5, 8.381, 8.545], [2.096, 2.129, 6.88], [8.59, 2.023, 6.681], [2.184, 4.86, 13.466], [5.71, 4.23, 5.908], [5.738, 3.947, 9.172], [5.532, 3.998, 14.384], [4.733, 3.61, 17.119], [7.324, 0.427, 11.553], [9.788, 1.853, 14.798], [1.685, 7.072, 8.009], [0.053, 6.23, 6.271], [9.991, 10.393, 6.398], [1.025, 9.971, 6.623], [4.437, 2.349, 11.472], [6.66, 10.376, 8.859], [6.28, 5.552, 6.695], [3.852, 8.416, 7.663], [5.303, 1.534, 5.607], [3.381, 3.003, 6.455], [5.571, 2.79, 8.033], [1.128, 8.597, 5.794], [8.613, 8.393, 15.532], [5.718, 0.02, 6.054], [2.946, 6.941, 5.704], [3.431, 8.943, 12.892], [4.584, 8.551, 18.251], [6.54, 8.983, 22.544], [3.288, 9.989, 18.697], [1.572, 3.957, 16.903], [6.538, 3.736, 22.546], [8.223, 7.401, 19.863], [8.291, 3.41, 24.357], [8.29, 8.662, 24.358], [4.788, 4.851, 22.839], [2.79, 7.458, 18.388], [1.347, 9.652, 16.688], [9.814, 0.878, 20.21], [10.039, 8.985, 22.541], [1.297, 0.968, 24.304], [8.289, 10.099, 22.831], [1.615, 3.599, 18.926], [3.094, 0.912, 20.063], [8.562, 3.71, 19.041], [10.042, 1.01, 22.35], [4.791, 0.968, 24.304], [3.036, 3.738, 22.546], [5.693, 1.919, 18.878], [9.768, 10.224, 18.544], [4.79, 10.098, 22.832], [4.76, 0.012, 20.783], [1.287, 3.408, 24.364], [1.211, 7.61, 20.444], [2.431, 1.893, 18.112], [6.539, 6.261, 22.355], [3.039, 7.514, 23.936], [8.493, 5.014, 20.717], [3.038, 2.261, 23.931], [4.804, 3.793, 19.133], [10.04, 2.264, 23.932], [10.414, 2.638, 19.479], [6.244, 1.926, 16.807], [1.285, 8.661, 24.358], [1.289, 4.849, 22.839], [10.039, 6.494, 20.159], [6.347, 9.6, 18.726], [3.042, 1.014, 22.344], [8.275, 10.153, 20.771], [2.958, 6.435, 20.207], [4.785, 3.408, 24.36], [6.581, 6.348, 20.229], [3.046, 2.419, 16.153], [10.042, 3.733, 22.545], [8.282, 0.971, 24.302], [3.176, 5.024, 18.728], [1.295, 6.221, 24.308], [1.288, 10.101, 22.831], [4.55, 1.118, 16.244], [3.044, 6.264, 22.352], [3.038, 8.989, 22.549], [10.039, 6.26, 22.354], [8.291, 6.22, 24.31], [1.337, 5.02, 20.631], [6.571, 0.567, 20.166], [6.537, 1.011, 22.346], [4.79, 8.658, 24.358], [6.54, 7.512, 23.936], [1.258, 0.096, 20.511], [8.055, 2.039, 20.013], [10.04, 7.516, 23.934], [4.861, 7.53, 20.014], [4.79, 5.104, 20.757], [6.537, 2.263, 23.929], [8.291, 4.85, 22.837], [4.789, 6.218, 24.314], [5.786, 5.511, 14.981], [10.239, 5.019, 18.542], [0.963, 5.715, 12.785], [2.193, 9.178, 15.006], [0.702, 1.724, 13.468], [9.24, 4.272, 13.111], [8.749, 3.637, 15.118], [3.87, 8.218, 16.042], [1.278, 9.089, 18.707], [7.532, 0.382, 16.736], [0.639, 7.558, 15.1], [0.737, 6.074, 16.922], [10.32, 7.488, 18.153], [5.682, 6.981, 17.449], [2.976, 6.007, 14.296], [4.049, 3.466, 14.654], [2.094, 1.042, 14.792], [6.656, 3.001, 15.044], [6.668, 4.708, 19.03], [5.904, 4.103, 12.818], [3.278, 2.878, 20.166], [3.305, 7.39, 11.801], [4.289, 6.08, 16.233], [8.231, 9.179, 17.526], [6.862, 1.7, 12.43]]}, "run_times": ["melt and quench of 2 cells with the learned potential PET-MAD, 64 runs (167 atoms): 2,198 to 5,566 s each on 4 vCPUs (AMD EPYC, Intel Xeon).", "r²SCAN relaxation, 126 runs (167 atoms): 464 to 2,508 s each on 16 vCPUs (AMD EPYC, Intel Xeon).", "HSE06 single point, 4 runs (167 atoms): 649 to 1,400 s each on 16 vCPUs (AMD EPYC, Intel Xeon)."]}